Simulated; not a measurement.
{"formula": "BaTiO3", "space_group": "P6_3/mmc", "property": "orbital make-up of the electronic states", "method": {"name": "r²SCAN, with Löwdin's projections of the states", "program": "our DFT code", "known_error": "In our tests on 61 crystals, our DFT code and VASP agreed within 0.05 eV on a centre and 1 point on a share nine times in ten, but another choice of orbitals often changes a share by 10 to 60% of itself, and typically moves a centre by 0.1 eV, or by 0.3 for an early metal's d and 0.7 for a metal's p."}, "notes": ["Our DFT code projects the states on free atoms' orbitals, made orthogonal by Löwdin's method, and our own script averages over energy, so counts and shares are approximate.", "A shell's centre is the mean energy of the middle 80% of its filled states, over all its element's atoms, and its marks are the means around their 10% and 90% points. Its count includes its share of the bonds, so a formally empty shell has one too.", "What a shell has below the lowest energy that is counted, as in the 2s bands of N, O and F, is left out, so its count can be short.", "Energies are from the valence-band top, and states are counted down to −12 eV, or −17 for Ba 5p. A shell may have gaps between its marks, so its centre is a mean and needn't be a level. Weight in a distant band can pull a mark far out, and the centre too.", "The shares of the highest filled and the lowest empty state are means over any states that are degenerate with them. Those within 0.3 eV can differ, since a flatter band nearby can outweigh that state.", "The rest of the states lies in shells that aren't named, such as most elements' outer s, or in no orbital, as between the atoms. Most metals' empty p shells aren't projected on, so their neighbours' counts and shares take in part of that weight.", "The empty d shell of Ba is projected on for the shares, and not for the counts.", "The d shell of Ba is wide enough to take in part of the neighbours' states, so its weight in the filled states can be too high.", "These states are calculated without spin–orbit coupling, which would split Ba 5p.", "The remaining notes are on the crystal's structure and ground state.", "The crystal lies 8 meV per atom above another structure of this formula, a measured one (COD 9016624) in space group R3m.", "A real form can lie above another if it is made at high pressure or temperature. DFT can also misrank two forms, as r²SCAN puts rutile above anatase, and hcp Co above bcc.", "The gap in r²SCAN is typically 20 to 30% too narrow, by our tests."], "values": {"filled_shells": {"Ba 5p": {"electrons_per_atom": 5.9, "centre_eV": -10.41, "lower_mark_eV": -10.7, "upper_mark_eV": -8.9}, "Ti 3d": {"electrons_per_atom": 2.0, "centre_eV": -3.12, "lower_mark_eV": -4.0, "upper_mark_eV": -1.7}, "O 2p": {"electrons_per_atom": 5.1, "centre_eV": -2.11, "lower_mark_eV": -3.9, "upper_mark_eV": -0.5}}, "shares_within_0.3_eV_of_the_valence_band_top_percent": {"O 2p": 95, "Ba 5d": 2, "Ti 3d": 1, "the rest": 2}, "shares_within_0.3_eV_of_the_conduction_band_bottom_percent": {"Ti 3d": 89, "O 2p": 6, "Ba 5d": 4, "the rest": 1}, "shares_of_the_highest_filled_state_percent": {"O 2p": 99, "the rest": 1}, "shares_of_the_lowest_empty_state_percent": {"Ti 3d": 86, "Ba 5d": 7, "O 2p": 6, "the rest": 1}}, "structure": {"cell": {"a": 5.727, "c": 13.954}, "sites": [["Ba", "2b", 0, 0, 0.25], ["Ba", "4f", "1/3", "2/3", 0.097], ["Ti", "2a", 0, 0, 0], ["Ti", "4f", "1/3", "2/3", 0.6537], ["O", "6h", 0.5179, 0.0358, 0.25], ["O", "12k", 0.1652, 0.3304, 0.5806]], "relaxed_in": "r²SCAN", "starting_structure": "a measured one from the Crystallography Open Database"}, "ground_state": {"method": "r²SCAN", "program": "our DFT code", "energy_above_hull_meV_per_atom": 8, "magnetic_order": "none"}, "notes_on_the_results": {"notes": ["The highest energy at which Ba 5p holds most of the states is −10.01 eV, and the next band begins 5.65 eV above that."]}, "run_times": {"this_property": ["Our DFT code, r²SCAN single point with density of states, 2 runs (30 atoms, 75 k-points, 484-point k-mesh for the density of states): 20 to 33 s each on 16 vCPUs (AMD EPYC).", "Of these, the runs added for the analysis of the shells (methods run: r²SCAN) used 8.8 vCPU-minutes.", "Of these, the runs added for the analysis of the band edges (methods run: r²SCAN) used 5.3 vCPU-minutes.", "A calculation may also rest on runs that weren't added for it."]}}